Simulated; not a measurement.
{"formula": "Sc8As3Se4S", "space_group": "R-3m", "property": "optical response and colour of a metal", "method": {"name": "r²SCAN", "program": "dft", "known_error": "In our tests on 21 metals, its reflectance near 633 nm missed the measured one by 4 percentage points in the median, but by 19 to 28 in copper, TiN and AuAl₂, and in an earlier test by 38 in VN."}, "notes": ["The spectrum is that of independent particles, without local fields or spin–orbit coupling. The free electrons' damping isn't calculated, but taken as 0.1 eV. The transitions between bands are smeared by 0.1 eV, and their lifetimes, which would smooth peaks and dips, are left out.", "A reflectance is a flat surface's at normal incidence, and the colour is that of its mirror reflection in daylight. They and ε are means over polarisations. The film is free-standing and has that mean ε, and the sunlight is AM1.5G. The sphere is far smaller than the wavelength, and a value for a range is a mean over photon energy. The dip is the lowest clear local minimum from 390 to 750 nm, and its place is only rough.", "The lowest plasmon is taken as the first energy at which ε₁ rises through zero with an ε₂ under 2, or under 5 if that zero is sharp. The strongest peak of energy loss can lie far higher."], "structure": {"cell": {"a": 7.671, "c": 18.981}, "sites": [["Sc", "6c", 0, 0, 0.2452], ["Sc", "18h", 0.1651, 0.8349, 0.5773], ["As", "9d", 0.5, 0, 0.5], ["Se", "3a", 0, 0, 0], ["Se", "9e", 0.5, 0, 0], ["S", "3b", 0, 0, 0.5]], "relaxed_in": "r²SCAN", "starting_structure": "a calculated one from the Alexandria database"}, "values": {"unscreened_plasma_energy_of_free_electrons_eV": 3.92, "least_unscreened_plasma_energy_over_polarisations_eV": 3.37, "polarisation_of_plasmon_and_onset": "across c", "lowest_plasmon_eV": 1.65, "interband_onset_eV": null, "width_of_clear_window_above_plasmon_eV": 0.0, "reflectance_percent": {"450 nm": 28, "550 nm": 23, "633 nm": 20, "650 nm": 20}, "permittivity_at_633_nm": {"ε1": 3.1, "ε2": 4.0}, "dip_in_reflectance": {"wavelength_nm": 700, "reflectance_percent": 19}, "interband_ε2": {"0.5 eV": 8.9, "0.75 eV": 13, "1 eV": 9.4, "1.25 eV": 4.7, "1.5 eV": 3.2, "2 eV": 3.8, "3 eV": 6.3, "5 eV": 9.2}, "colour_CIELAB": {"L*": 55, "a*": -2, "b*": -8, "C*": 8}, "sunlight_absorbed_by_an_opaque_piece_percent": 55, "daylight_through_a_10_nm_film_percent": 62, "width_of_hyperbolic_range_eV": 0.0, "absorption_of_a_small_sphere_in_water_um2_per_um3": {"400 to 700 nm": 14, "700 to 1350 nm": 20}, "mean_interband_ε2_from_800_to_2500_nm": 7.6}, "ground_state": {"method": "r²SCAN", "program": "dft", "energy_above_hull_meV_per_atom": 18, "magnetic_order": "none"}, "notes_on_the_results": {"notes": ["The free electrons' plasma energy is 3.92 eV (4.2 across c and 3.4 along c). The plasmon is given for light polarised across c, where the crystal conducts best. With the transitions between bands, the lowest plasmon lies at 1.65 eV, where that polarisation's ε₁ rises through zero and ε₂, with the free electrons' part, is 2.5. With such a loss a zero counts only if its width is under a fifth of its energy, and this one's width is 0.30 eV, which depends on the assumed damping. By axis, the lowest plasmons are: 1.65 eV across c and none under 8 eV (a zero at 0.67 eV is too damped) along c.", "Up to 8 eV, the mean ε₂ of the transitions between bands has local peaks of 14 at 0.8 eV and 9.2 at 5.0 eV. For light polarised across c, the ε₂ of the transitions between bands is already over 1 at 0.3 eV, the lowest energy that is looked at, so no onset is given. It is over 1 at the plasmon, so no clear window, in which it would stay under 1, opens there.", "At 633 nm, depending on the polarisation, it reflects 18% across c and 23% along c, a contrast of 4 points by the unrounded values.", "Between 0.5 and 5 eV, a small sphere of it in water absorbs with its most prominent peak at 1.47 eV, where its cross-section for each volume is 48 μm² per μm³ and ε is −3.3 + 2.7i for the polarisation that absorbs most. The sphere's plasmon needs ε₁ near −3.5 and a small ε₂.", "From 5.70 eV to 6.37 eV, ε₁ is negative for one polarisation and positive for another, and that is the widest of several such stretches. But to count as hyperbolic it has to be larger in size than ε₂ in both, and no such range is 0.05 eV wide. Within that stretch it comes nearest at 5.92 eV, where ε is −0.40 + 7.2i across c and 0.74 + 7.2i along c."]}, "run_times": {"this_property": ["r²SCAN single point with independent-particle optics (16 atoms, 6×6×6 k-mesh, 236 bands, k·p interpolation between the k-points): 2.9 min on 4 vCPUs (AMD EPYC)."]}}